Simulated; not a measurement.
{"material": "monolayer HfSe₂ on HfTe₂", "family": "contacts to monolayer semiconductors", "design": {"channel": "HfSe2", "contact": "HfTe2", "face": null}, "system": "monolayer HfSe₂ on HfTe₂", "channel": "HfSe₂", "contact": "HfTe₂", "contact_structure": "1T", "contact_face": "(0001)", "method": "One unstrained sheet on a slab of the contact, relaxed in r²SCAN+rVV10 by our DFT code, with 0.1 eV of Gaussian smearing, from a structure that the learned potential PET-MAD had chosen and relaxed. The free sheet's HSE06 band edges, with spin–orbit shifts from r²SCAN in VASP, are placed by the electrostatic potential at the sheet's innermost atoms. The values are the cells' weighted mean.", "check_against_measurements": {"summary": "Against published spectra of 18 monolayers on clean conductors (such as those of Bruix et al.), hole barriers were 0.20 eV off (root mean square, and 0.64 at worst), and the change from one channel to another 0.13 eV off, while three monolayer transistors' electron barriers (Xing et al. and Liu et al.) were 0.16 to 0.63 eV under the calculated ones. The change from one contact to another is much less sure: in those spectra it was 0.23 eV off, no better than predicting no change (0.20), and in devices, mostly of thicker flakes that were calculated as one sheet, it was 0.34 eV off against 0.42, a gain that rests on one laboratory's series, with only 5 of 14 large calculated changes measured at half their size or more. One more measured contact gave no result, as its relaxation didn't settle. A later comparison, with one spectrum each of MoSSe, WSSe, PtTe₂, phosphorene, arsenene and PbI₂ (such as that of Sakano et al.), was worse: their hole barriers were 0.38 eV off (0.73 for phosphorene), and a change of channel 0.41 eV, against 0.73 for predicting none. Beyond those, only the dichalcogenides of Mo and W, PtSe₂, InSe and GaSe were compared. The other properties, the metallic compounds and most of the other contacts weren't.", "properties": {"electron barrier": {"bar": "missed, with an error of 0.23 eV in a change of contact in spectra, against 0.20 for predicting no change, though it met the bar in devices and, over all the spectra, for a change of channel", "least_change_taken_as_resolved": "0.45 eV"}, "hole barrier": {"bar": "missed, with an error of 0.23 eV in a change of contact in spectra, against 0.20 for predicting no change, though it met the bar in devices and, over all the spectra, for a change of channel", "least_change_taken_as_resolved": "0.45 eV"}}, "failed": {"a barrier's change between two contacts, against spectra": "an error in a change of 0.23 eV, against a bar of 0.40 and 0.20 for predicting no change, though it beat that against devices"}}, "limits": "This is an ideal, clean and static contact to an undoped sheet, unlike a metal that is evaporated straight onto one. The free sheet's edges are moved rigidly, which leaves out the contact's screening of the gap and the mixing of their states. Barriers read from transistors can be far lower. Only pure Fe, Co and Ni have spin, and no charge density wave is looked for, though a contact's free top layer can relax into one. The sheet can shift one thin slab's work function by up to about 0.3 eV.", "definitions": "The electron barrier is the sheet's conduction edge less the Fermi level, and the hole barrier the Fermi level less its valence edge. The spacing is between the two facing planes of atoms. The work of separation parts the two without letting either relax.", "free_sheet": {"structure": "1T", "lattice_A": [3.754, 3.754], "ionisation_energy_eV": 5.908, "electron_affinity_eV": 4.772}, "values": {"electron_barrier_eV": 0.251, "hole_barrier_eV": 0.885, "work_function_of_slab_underside_eV": 4.829, "vacuum_level_change_on_adding_sheet_eV": 0.19, "rigid_work_of_separation_J_per_m2": 0.242, "spacing_between_outer_planes_A": 3.544}, "cells": [{"contact_thickness": "2 layers", "contact_strains": [-0.0171, -0.0171], "area_A2": 158.7, "weight": 1, "values": {"electron_barrier_eV": 0.251, "hole_barrier_eV": 0.885, "work_function_of_slab_underside_eV": 4.829, "vacuum_level_change_on_adding_sheet_eV": 0.19, "rigid_work_of_separation_J_per_m2": 0.242, "spacing_between_outer_planes_A": 3.544}, "largest_force_eV_per_A": 0.012, "structure_from_learned_potential": {"cell_A": [[-9.386, -9.754, 0.0], [3.754, -13.006, 0.0], [0.0, 0.0, 31.246]], "symbols": ["Hf", "Se", "Se", "Hf", "Se", "Se", "Hf", "Se", "Se", "Hf", "Se", "Se", "Hf", "Se", "Se", "Hf", "Se", "Se", "Hf", "Se", "Se", "Hf", "Se", "Se", "Hf", "Se", "Se", "Hf", "Se", "Se", "Hf", "Se", "Se", "Hf", "Se", "Se", "Hf", "Se", "Se", "Te", "Te", "Te", "Te", "Te", "Te", "Te", "Te", "Te", "Te", "Te", "Te", "Hf", "Hf", "Hf", "Hf", "Hf", "Hf", "Hf", "Hf", "Hf", "Hf", "Hf", "Hf", "Te", "Te", "Te", "Te", "Te", "Te", "Te", "Te", "Te", "Te", "Te", "Te", "Te", "Te", "Te", "Te", "Te", "Te", "Te", "Te", "Te", "Te", "Te", "Te", "Hf", "Hf", "Hf", "Hf", "Hf", "Hf", "Hf", "Hf", "Hf", "Hf", "Hf", "Hf", "Te", "Te", "Te", "Te", "Te", "Te", "Te", "Te", "Te", "Te", "Te", "Te"], "positions_A": [[-7.676, -34.657, 22.669], [-7.673, -32.496, 24.238], [-5.806, -33.562, 21.116], [-9.552, -31.4, 22.696], [-9.554, -29.225, 24.243], [-7.666, -30.314, 21.165], [-11.419, -28.141, 22.674], [-11.421, -25.966, 24.212], [-9.522, -27.066, 21.131], [-5.79, -31.411, 22.701], [-5.774, -29.233, 24.246], [-3.924, -30.328, 21.126], [-7.661, -28.147, 22.711], [-7.66, -25.954, 24.224], [-5.784, -27.084, 21.132], [-9.541, -24.892, 22.661], [-9.538, -22.722, 24.208], [-7.66, -23.82, 21.087], [-3.903, -28.158, 22.68], [-3.911, -25.973, 24.213], [-2.04, -27.074, 21.097], [-5.784, -24.897, 22.654], [-5.787, -22.722, 24.196], [-3.907, -23.812, 21.084], [-7.668, -21.651, 22.644], [-7.648, -19.493, 24.217], [-5.793, -20.56, 21.08], [-2.04, -24.902, 22.655], [-2.058, -22.733, 24.214], [-0.164, -23.799, 21.118], [-3.914, -21.643, 22.642], [-3.914, -19.482, 24.207], [-2.019, -20.546, 21.115], [-5.786, -18.4, 22.655], [-5.773, -16.233, 24.212], [-3.901, -17.312, 21.096], [-3.911, -15.144, 22.649], [-3.921, -12.979, 24.209], [-2.032, -14.053, 21.094], [-0.019, 0.002, 17.598], [-4.722, -4.888, 17.559], [-0.973, -3.791, 17.563], [-5.64, -8.682, 17.569], [-1.894, -7.583, 17.533], [1.853, -6.482, 17.561], [-6.585, -12.459, 17.579], [-2.817, -11.38, 17.566], [0.929, -10.282, 17.577], [-3.775, -15.171, 17.579], [-0.023, -14.093, 17.579], [-4.71, -18.963, 17.583], [0.61, -2.165, 15.808], [-4.091, -7.055, 15.778], [-0.327, -5.954, 15.778], [-5.012, -10.849, 15.795], [-1.253, -9.764, 15.785], [2.493, -8.667, 15.801], [-5.955, -14.627, 15.795], [-2.202, -13.557, 15.797], [1.554, -12.468, 15.813], [-3.153, -17.344, 15.796], [0.6, -16.262, 15.792], [-4.084, -21.142, 15.812], [-7.216, -10.292, 14.02], [-2.526, -5.412, 14.0], [-8.148, -14.072, 14.008], [-3.456, -9.218, 14.003], [0.305, -8.125, 14.004], [-5.338, -16.794, 14.009], [-4.393, -13.004, 14.006], [-0.632, -11.928, 14.011], [-6.273, -20.592, 14.024], [-1.587, -15.714, 14.006], [2.174, -14.622, 14.019], [-2.535, -19.51, 14.01], [0.0, 0.0, 10.559], [-4.693, -4.877, 10.559], [-0.939, -3.793, 10.559], [-5.632, -8.671, 10.559], [-1.877, -7.587, 10.559], [1.877, -6.503, 10.559], [-6.57, -12.464, 10.559], [-2.816, -11.38, 10.559], [0.939, -10.296, 10.559], [-3.754, -15.174, 10.559], [0.0, -14.09, 10.559], [-4.693, -18.967, 10.559], [0.626, -2.168, 8.782], [-4.067, -7.045, 8.782], [-0.313, -5.961, 8.782], [-5.006, -10.838, 8.782], [-1.252, -9.754, 8.782], [2.503, -8.671, 8.782], [-5.945, -14.632, 8.782], [-2.19, -13.548, 8.782], [1.564, -12.464, 8.782], [-3.129, -17.341, 8.782], [0.626, -16.257, 8.782], [-4.067, -21.134, 8.782], [-7.196, -10.296, 7.0], [-2.503, -5.419, 7.0], [-8.135, -14.09, 7.0], [-3.442, -9.212, 7.0], [0.313, -8.129, 7.0], [-5.319, -16.799, 7.0], [-4.38, -13.006, 7.0], [-0.626, -11.922, 7.0], [-6.257, -20.593, 7.0], [-1.564, -15.715, 7.0], [2.19, -14.632, 7.0], [-2.503, -19.509, 7.0]]}, "structure_after_dft": {"cell_A": [[-9.386, -9.754, 0.0], [3.754, -13.006, 0.0], [0.0, 0.0, 31.246]], "symbols": ["Hf", "Se", "Se", "Hf", "Se", "Se", "Hf", "Se", "Se", "Hf", "Se", "Se", "Hf", "Se", "Se", "Hf", "Se", "Se", "Hf", "Se", "Se", "Hf", "Se", "Se", "Hf", "Se", "Se", "Hf", "Se", "Se", "Hf", "Se", "Se", "Hf", "Se", "Se", "Hf", "Se", "Se", "Te", "Te", "Te", "Te", "Te", "Te", "Te", "Te", "Te", "Te", "Te", "Te", "Hf", "Hf", "Hf", "Hf", "Hf", "Hf", "Hf", "Hf", "Hf", "Hf", "Hf", "Hf", "Te", "Te", "Te", "Te", "Te", "Te", "Te", "Te", "Te", "Te", "Te", "Te", "Te", "Te", "Te", "Te", "Te", "Te", "Te", "Te", "Te", "Te", "Te", "Te", "Hf", "Hf", "Hf", "Hf", "Hf", "Hf", "Hf", "Hf", "Hf", "Hf", "Hf", "Hf", "Te", "Te", "Te", "Te", "Te", "Te", "Te", "Te", "Te", "Te", "Te", "Te"], "positions_A": [[-7.67, -34.652, 22.608], [-7.671, -32.497, 24.188], [-5.805, -33.558, 21.053], [-9.548, -31.395, 22.641], [-9.552, -29.222, 24.194], [-7.667, -30.31, 21.103], [-11.418, -28.139, 22.618], [-11.418, -25.966, 24.161], [-9.52, -27.067, 21.071], [-5.789, -31.405, 22.643], [-5.773, -29.234, 24.196], [-3.925, -30.327, 21.066], [-7.659, -28.144, 22.653], [-7.655, -25.956, 24.172], [-5.782, -27.084, 21.07], [-9.537, -24.891, 22.601], [-9.536, -22.726, 24.154], [-7.658, -23.82, 21.026], [-3.903, -28.153, 22.623], [-3.906, -25.973, 24.16], [-2.038, -27.072, 21.039], [-5.78, -24.895, 22.592], [-5.786, -22.724, 24.142], [-3.905, -23.81, 21.024], [-7.665, -21.647, 22.581], [-7.65, -19.495, 24.163], [-5.791, -20.558, 21.019], [-2.034, -24.895, 22.595], [-2.055, -22.732, 24.164], [-0.162, -23.792, 21.057], [-3.912, -21.641, 22.584], [-3.916, -19.481, 24.156], [-2.02, -20.544, 21.058], [-5.786, -18.396, 22.596], [-5.774, -16.233, 24.161], [-3.902, -17.31, 21.038], [-3.908, -15.141, 22.594], [-3.917, -12.978, 24.156], [-2.03, -14.053, 21.035], [-0.009, -0.001, 17.535], [-4.711, -4.89, 17.494], [-0.963, -3.792, 17.498], [-5.629, -8.685, 17.508], [-1.879, -7.586, 17.477], [1.867, -6.485, 17.497], [-6.575, -12.463, 17.517], [-2.807, -11.385, 17.502], [0.941, -10.284, 17.509], [-3.764, -15.173, 17.512], [-0.014, -14.094, 17.516], [-4.699, -18.964, 17.52], [0.616, -2.162, 15.747], [-4.079, -7.052, 15.72], [-0.32, -5.952, 15.717], [-5.007, -10.845, 15.734], [-1.249, -9.758, 15.722], [2.501, -8.663, 15.735], [-5.949, -14.623, 15.73], [-2.195, -13.553, 15.731], [1.56, -12.464, 15.751], [-3.144, -17.342, 15.731], [0.608, -16.257, 15.728], [-4.076, -21.138, 15.752], [-7.206, -10.296, 13.971], [-2.517, -5.416, 13.951], [-8.14, -14.075, 13.958], [-3.447, -9.221, 13.954], [0.315, -8.127, 13.953], [-5.327, -16.796, 13.957], [-4.383, -13.006, 13.956], [-0.622, -11.929, 13.961], [-6.261, -20.596, 13.974], [-1.578, -15.718, 13.955], [2.183, -14.626, 13.969], [-2.522, -19.516, 13.962], [0.0, 0.0, 10.675], [-4.693, -4.877, 10.675], [-0.939, -3.793, 10.675], [-5.632, -8.671, 10.675], [-1.877, -7.587, 10.675], [1.877, -6.503, 10.675], [-6.57, -12.464, 10.675], [-2.816, -11.38, 10.675], [0.939, -10.296, 10.675], [-3.754, -15.174, 10.675], [0.0, -14.09, 10.675], [-4.693, -18.967, 10.675], [0.626, -2.168, 8.904], [-4.067, -7.045, 8.904], [-0.313, -5.961, 8.904], [-5.006, -10.838, 8.904], [-1.252, -9.754, 8.904], [2.503, -8.671, 8.904], [-5.945, -14.632, 8.904], [-2.19, -13.548, 8.904], [1.564, -12.464, 8.904], [-3.129, -17.341, 8.904], [0.626, -16.257, 8.904], [-4.067, -21.134, 8.904], [-7.196, -10.296, 7.127], [-2.503, -5.419, 7.127], [-8.135, -14.09, 7.127], [-3.442, -9.212, 7.127], [0.313, -8.129, 7.127], [-5.319, -16.799, 7.127], [-4.38, -13.006, 7.127], [-0.626, -11.922, 7.127], [-6.257, -20.593, 7.127], [-1.564, -15.715, 7.127], [2.19, -14.632, 7.127], [-2.503, -19.509, 7.127]]}}], "notes_on_the_results": {"notes": ["in the slab's own method the sheet's conduction edge lies at +0.08 eV from the Fermi level, so with 0.1 eV of smearing electrons enter that band and hold the Fermi level there; the electron barrier uses HSE06's edge with its spin–orbit shift, which lies at +0.17 eV from that one"]}, "run_times": ["starting structure from the learned potential PET-MAD (111 atoms): 38 s on 16 vCPUs (AMD EPYC).", "r²SCAN+rVV10 relaxation in our DFT code (111 atoms): 786 s on 60 vCPUs (AMD EPYC).", "r²SCAN+rVV10 single point in our DFT code (111 atoms): 368 s on 60 vCPUs (AMD EPYC).", "r²SCAN+rVV10 single points on the whole and its two parts in our DFT code (111 atoms): 184 s on 60 vCPUs (AMD EPYC)."]}